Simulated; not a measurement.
{"formula": "BaF2", "space_group": "Pnma", "property": "point defect", "of": {"defect": "S on F's site", "site": ["F", "4c", 0.4699, 0.25, 0.8305]}, "method": {"name": "HSE06 supercell at one k-point, with the atoms held where r²SCAN left them after a search in PBEsol, and corrected for its size", "program": "VASP 6.6.1, with our DFT code for the band gap and the permittivities, and pydefect 0.10.1 for the correction"}, "notes": ["The remaining notes are on the crystal's structure and ground state.", "A real form can lie above another if it is made at high pressure or temperature. DFT can also misrank two forms, as r²SCAN puts rutile above anatase, and hcp Co above bcc.", "The gap of a halide in r²SCAN is typically 25 to 35% too narrow, by our tests."], "caution": "Some of these results are doubtful; see the notes after them.", "values": {"host_band_gap_eV": 9.12, "stable_charges": [3, 2, 1, 0, -1], "further_charges_may_be_stable": true, "transition_levels": [{"charges": "+3/+2", "above_valence_band_eV": 2.51, "below_conduction_band_eV": 6.61}, {"charges": "+2/+1", "above_valence_band_eV": 2.52, "below_conduction_band_eV": 6.6}, {"charges": "+1/0", "above_valence_band_eV": 3.28, "below_conduction_band_eV": 5.84}, {"charges": "0/-1", "above_valence_band_eV": 4.32, "below_conduction_band_eV": 4.8}]}, "structure": {"cell": {"a": 6.692, "b": 4.042, "c": 7.929}, "sites": [["Ba", "4c", 0.2492, 0.25, 0.1161], ["F", "4c", 0.3578, 0.25, 0.4308], ["F", "4c", 0.4699, 0.25, 0.8305]], "relaxed_in": "r²SCAN", "starting_structure": "a calculated one from the Materials Project"}, "ground_state": {"method": "r²SCAN", "program": "our DFT code", "energy_above_hull_meV_per_atom": 20, "magnetic_order": "none"}, "notes_on_the_results": {"notes": ["Charges from +3 to −1 were calculated, in a supercell of 48 atoms whose images lie 10.4 Å apart. There, at one mean-value k-point, away from Γ, VASP relaxed 17 defect structures with PBEsol, and then, with r²SCAN, the best at each charge that the defect held. A relaxation stops, often at its first step in the second functional, once it is predicted to gain under 4 meV more in the first or 8 meV in the second, and that gain is counted. One that runs out of steps may have up to 50 meV left. The size correction (after Kumagai and Oba) uses a static permittivity of 10.1 to 11.3 by axis. Of two sites it is on the one that is lowest at a charge of −1, by 0.91 eV in PBEsol. Its other charges were started only there, and on another site its levels may differ.", "VASP then ran HSE06 on five of the defect's structures and on the perfect cell, with the atoms held. Those are the states that were stable in r²SCAN or might become so, and the hybrid hasn't tested any other charge. The valence-band top is the perfect cell's highest level, moved by r²SCAN's step from its k-point to the true top, and the gap of 9.1 eV is HSE06's by our DFT code.", "As the Fermi level rises through the gap, the defect's charge goes from +3 to +2, then +1, then 0, then −1. (+3/+2) lies 2.51 eV above the valence-band top and 6.61 eV below the conduction-band bottom. (+2/+1) lies 2.52 eV above the valence-band top and 6.60 eV below the conduction-band bottom. (+1/0) lies 3.28 eV above the valence-band top and 5.84 eV below the conduction-band bottom. (0/−1) lies 4.32 eV above the valence-band top and 4.80 eV below the conduction-band bottom.", "Counting from the valence-band top, the study from r²SCAN's energies, in the same gap, has (+3/+2) at 2.41 eV; (+2/+1) at 2.59 eV; (+1/0) at 3.12 eV; (0/−1) at 4.37 eV.", "At a charge of −1, it has 5 Ba at 2.93 to 3.00 Å and 6 F at 3.16 to 3.36 Å, where F had 5 Ba at 2.70 to 3.02 Å and 6 F at 3.09 to 3.26 Å. At a charge of 0, with one unpaired electron and 84% of the atoms' spin on one S, it has 9 F at 2.97 to 3.58 Å and 5 Ba at 3.02 to 3.08 Å, where F had 5 Ba at 2.70 to 3.02 Å and 9 F at 3.09 to 3.58 Å. At a charge of +1, it has 5 F at 1.95 to 3.20 Å and 2 Ba at 3.06 Å, where F had 5 Ba at 2.70 to 3.02 Å and 6 F at 3.09 to 3.26 Å (of which 3 Ba are now 3.09 to 3.19 Å away and 1 F is now 3.47 Å away), and lies 0.3 Å off the site, and 2 F atoms have moved 1.0 to 1.2 Å towards the defect's site. At a charge of +2, with one unpaired electron and 76% of the atoms' spin on one S, it has 5 F at 1.86 to 2.97 Å and 2 Ba at 3.11 to 3.16 Å, where F had 5 Ba at 2.70 to 3.02 Å and 6 F at 3.09 to 3.26 Å (of which 3 Ba are now 3.23 to 3.33 Å away and 1 F is now 3.50 Å away), and lies 0.4 Å off the site, and one F atom has moved 1.5 Å towards the defect's site. At a charge of +3, it has 5 F at 1.86 to 2.90 Å and 2 Ba at 3.13 Å, where F had 5 Ba at 2.70 to 3.02 Å and 6 F at 3.09 to 3.26 Å (of which 3 Ba are now 3.26 to 3.57 Å away and 1 F is now 3.50 Å away), and lies 0.6 Å off the site, and 2 F atoms have moved 1.5 Å towards the defect's site.", "No charge more positive than +3 was calculated, though it may reach one, so a level may be missing. Only the nearest neighbours are listed, so longer bonds may be left out.", "The charge +2 is stable by only 0.01 eV, which is within this method's error, so it may not be stable at all. HSE06 often makes so wide a gap too narrow, by a few tenths of an eV or, in the widest, by over 2 eV, so levels may lie further from one edge or both than is given, and one just inside the true gap may be missed.", "The remaining notes are on the crystal's structure and ground state.", "The crystal lies 20 meV per atom above another structure of this formula, a measured one (COD 9009004) in space group Fm-3m."], "on_the_method": {"known_error": "Only two deep acceptors' levels were checked, which were 0.06 and 0.13 eV deeper than measured."}}, "run_times": {"this_property": ["Our DFT code, r²SCAN single point (12 atoms, 54 k-points): 9 s on 4 vCPUs (AMD EPYC).", "Our DFT code, HSE06 single point (12 atoms, 45 k-points): 27 s on 16 vCPUs (AMD EPYC).", "Our DFT code, r²SCAN single point with band energies (12 atoms, 108 k-points, bands at 4 k-points): 12 s on 4 vCPUs (AMD EPYC).", "Our DFT code, r²SCAN DFPT Γ-point phonons, permittivity and Born charges with their ground state (12 atoms, 54 k-points, further k-points of its own for the field's response): 25 s on 16 vCPUs (AMD EPYC).", "pydefect, finite-size charge corrections, 22 runs: 2 to 4 s each on 4 vCPUs (AMD EPYC), summing to 65 s.", "Its runs, timed or not, include those on the perfect crystal, and the semilocal search for the defect's structures."]}}